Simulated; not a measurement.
{"formula": "CsRuInH6", "space_group": "P312", "property": "spin–orbit splittings at the band edges", "method": {"name": "r²SCAN with spin–orbit coupling", "program": "dft", "known_error": "In our tests on 11 semiconductors with no atom heavier than tellurium, r²SCAN's split-off energies were typically 5% under the measured ones (in Carrier and Wei, arXiv:cond-mat/0403409), while its gaps are usually too narrow, and its spin splittings have had only one test against measurement (Sakano et al., arXiv:1205.3005)."}, "notes": ["The bands, and so the gap, were made self-consistent with spin–orbit coupling, with no atom moved.", "Coordinates of k are in the reciprocal axes of the conventional cell.", "The remaining notes are on the crystal's structure and ground state.", "The gap in r²SCAN is typically 20 to 30% too narrow, by our tests."], "values": {"r²SCAN_gap_without_the_coupling_eV": 2.46, "r²SCAN_gap_with_the_coupling_eV": 2.35, "valence_top_at": "near k = (0.67, −0.33, 0.17)", "conduction_bottom_at": "near k = (0.33, 0.33, 0.33)", "valence_spin_splitting_meV": 180, "conduction_spin_splitting_meV": 37}, "structure": {"cell": {"a": 4.726, "c": 6.773}, "sites": [["Cs", "1a", 0, 0, 0], ["Ru", "1d", "1/3", "2/3", 0.5], ["In", "1f", "2/3", "1/3", 0.5], ["H", "6l", 0.0839, 0.3759, 0.3407]], "relaxed_in": "r²SCAN", "starting_structure": "a calculated one from the Alexandria database"}, "ground_state": {"method": "r²SCAN", "program": "dft", "energy_above_hull_meV_per_atom": 12, "magnetic_order": "none"}, "notes_on_the_results": {"notes": ["Without the coupling, neither edge is a threefold level that lies clear of the other bands, so no split-off energy is given.", "Spins at the valence edge: the band's two branches lie 184 meV apart, with their spins along [0 0 1]. The edge is a valley away from the k-points at which time reversal makes them meet, so it has no linear coefficient. Of such points the band comes nearest to the edge at L, 172 meV lower, near which its branches part by 2αk, with α of 0.26 eV Å roughly along [0 3 −1] and next to nothing across it.", "Spins at the conduction edge: the band's two branches lie 37 meV apart, with their spins along [0 0 1]. The edge is a valley away from the k-points at which time reversal makes them meet, so it has no linear coefficient. Of such points the band comes nearest to the edge at L, 132 meV higher, near which its branches part by 2αk, with α of 0.07 eV Å across [0 1 −2] and under 0.05 along it."]}, "run_times": {"this_property": ["r²SCAN+SOC single point with band energies (9 atoms, 81 k-points, with a search for the band edges over many further k-points): 10 s on 16 vCPUs (Intel Xeon)."]}}